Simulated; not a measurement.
{"formula": "TcBe8Al3", "space_group": "P3m1", "property": "relaxed structure and formation energy", "method": {"name": "r²SCAN", "program": "dft", "known_error": "On alloys and other crystals with few anions or none in our tests, it missed measured formation enthalpies by 0.05 eV per atom and volumes by 1.5% on average. Its competing phases and elements may have used any of our builds. Put on one zero, their energies agreed within 0.13 meV per atom in nine of ten, but about one magnetic run in fifty ended in another state."}, "notes": ["A learned potential took the relaxation's first steps, and DFT finished it. No distortion of lower symmetry was looked for, except any that an order of spins or orbitals brings, so the crystal may be unstable against one.", "The hull is built from a list of measured and predicted phases of these elements, in the same method. Most of those were relaxed by a learned potential and then loosely by DFT, which in a few left the potential's cell as it was.", "In our tests the cohesive energies of 22 transition metals missed by 0.4 eV per atom on average, and a compound carries its elements' errors in proportion.", "The density takes Tc's mass number as 98.", "The states at the Fermi level are averaged over about 0.1 eV.", "A label such as Be1 counts that element's sites, in the structure's order.", "The formation energy is relative to hcp Tc, hcp Be and fcc Al.", "Our list of phases has no other structure of this formula, so none was compared.", "Technetium has no stable isotope, so this crystal is radioactive."], "structure": {"cell": {"a": 4.424, "c": 7.052}, "sites": [["Tc", "1a", 0, 0, 0], ["Be", "1b", "1/3", "2/3", 0.0553], ["Be", "1b", "1/3", "2/3", 0.5499], ["Be", "3d", 0.164, 0.836, 0.3041], ["Be", "3d", 0.499, 0.501, 0.8097], ["Al", "1a", 0, 0, 0.6321], ["Al", "1c", "2/3", "1/3", 0.1059], ["Al", "1c", "2/3", "1/3", 0.4959]], "relaxed_in": "r²SCAN", "before_relaxation": {"source": "a guess, made by putting other elements into another crystal's structure, and relaxing or resizing it with learned potentials", "space_group": "P3m1", "cell": {"a": 4.41, "c": 7.007}, "sites": [["Tc", "1a", 0, 0, 0], ["Be", "1b", "1/3", "2/3", 0.0522], ["Be", "1b", "1/3", "2/3", 0.5502], ["Be", "3d", 0.1642, 0.8358, 0.3034], ["Be", "3d", 0.4995, 0.5005, 0.8095], ["Al", "1a", 0, 0, 0.6301], ["Al", "1c", "2/3", "1/3", 0.1016], ["Al", "1c", "2/3", "1/3", 0.4953]]}}, "values": {"formation_energy_eV_per_atom": -0.198, "energy_above_hull_meV_per_atom": 0, "cohesive_energy_eV_per_atom": 4.15, "band_gap_eV": 0.0, "states_at_fermi_level_per_eV_per_atom": 0.21, "unenhanced_sommerfeld_coefficient_mJ_per_K2_per_mol_of_atoms": 0.49, "density_g_per_cm3": 3.49, "volume_Å3_per_atom": 9.96, "magnetic_order": "none", "dimensions_of_bonding": 3, "is_polar": true, "nearest_neighbours_Å": {"Be–Be": 2.15, "Be–Al": 2.45, "Tc–Be": 2.49}, "neighbours": {"Tc": "12 Be (3 at 2.49, 3 at 2.58 and 6 at 2.59 Å) and 4 Al (1 at 2.59 and 3 at 2.66 Å)", "Be1": "6 Be (3 at 2.15 and 3 at 2.18 Å), 3 Al at 2.58 Å and 3 Tc at 2.58 Å [icosahedron]", "Be2": "6 Be (3 at 2.17 and 3 at 2.23 Å) and 6 Al (3 at 2.58 and 3 at 2.62 Å) [icosahedron]", "Be3": "6 Be (1 at 2.17, 3 at 2.18 and 2 at 2.25 Å), 1 Tc at 2.49 Å and 5 Al (2 at 2.59, 2 at 2.62 and 1 at 2.63 Å) [icosahedron]", "Be4": "6 Be (1 at 2.15, 2 at 2.20 and 3 at 2.23 Å), 4 Al (1 at 2.45, 2 at 2.54 and 1 at 2.56 Å) and 2 Tc at 2.59 Å [icosahedron]", "Al1": "12 Be (6 at 2.54, 3 at 2.62 and 3 at 2.63 Å), 1 Tc at 2.59 Å and 3 Al at 2.73 Å", "Al2": "12 Be (3 at 2.45, 3 at 2.58 and 6 at 2.62 Å), 3 Tc at 2.66 Å and 1 Al at 2.75 Å", "Al3": "12 Be (3 at 2.56, 3 at 2.58 and 6 at 2.59 Å) and 4 Al (3 at 2.73 and 1 at 2.75 Å)"}, "lowest_mixture_of_other_formulas": [{"formula": "Be", "share_of_atoms": 0.417}, {"formula": "TcAl4", "space_group": "Cm", "share_of_atoms": 0.312, "formation_energy_eV_per_atom": -0.4, "structure_is_from": "the Materials Project"}, {"formula": "TcBe12", "space_group": "I4/mmm", "share_of_atoms": 0.271, "formation_energy_eV_per_atom": -0.144, "structure_is_by_analogy": true}], "energy_above_that_mixture_meV_per_atom": -34}, "notes_on_the_results": {"notes": ["The relaxed crystal is itself among the listed phases, one built by analogy with a form of V₃TcBe₈.", "No lower state came from starting with parallel or opposed spins."]}, "run_times": {"relaxation_and_ground_state": ["The learned potential PET-MAD, first guess at the structure, which DFT may not use (12 atoms): 10 s on 4 vCPUs (AMD EPYC).", "r²SCAN single point, 7 runs (12 atoms): from 9 s (320 k-points, light settings) to 21 s (847 k-points) on 4 vCPUs (Intel Xeon), summing to 95 s.", "r²SCAN single point, 3 runs (24 atoms, spin-polarised, light settings): from 10 s (192 k-points) to 26 s (256 k-points) on 16 vCPUs (Intel Xeon), summing to 52 s.", "r²SCAN relaxation (12 atoms, 450 k-points, 6 steps): 8 s on 16 vCPUs (Intel Xeon).", "r²SCAN single point with band energies (12 atoms, 450 k-points, bands at 254 k-points): 18 s on 16 vCPUs (Intel Xeon).", "Together these used 28 vCPU-minutes."]}}